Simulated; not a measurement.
{"formula": "CuInSnS4", "space_group": "Imma", "property": "electronic permittivity and Born charges", "method": {"name": "HSE06 perturbation theory, with the ions held, on the structure from r²SCAN", "program": "dft", "known_error": "In our tests of HSE06 on 19 crystals without moments, the electronic permittivity was typically 2% from the measured one, and at worst 35% too low."}, "notes": ["The indices and the reflectance, at normal incidence, hold well below the gap and above the vibrations, and the polarisability is by Clausius and Mossotti's relation. A single permittivity is a mean over directions, and the single index and the reflectance follow from the mean electronic permittivity. The principal indices are listed lowest first, and the birefringence is their spread.", "Tensors have x along a and y in the plane of a and b, and a Born tensor is that of the atom at its site's listed position, with a row for each direction of the field. An element's sites are numbered in the structure's order.", "The structure's stability wasn't tested in HSE06.", "The values leave out spin–orbit coupling.", "The remaining notes are on the crystal's structure and ground state.", "r²SCAN puts Cu's and Ag's filled d levels too high, so such a compound's gap is typically 0.6 to 1.1 eV too narrow, and can close."], "caution": "Some of these results are doubtful; see the notes after them.", "values": {"electronic_permittivity": 7.43, "refractive_index": 2.73, "principal_refractive_indices": [2.709, 2.732, 2.736], "birefringence": 0.027, "reflectance_below_the_gap": 0.215, "electronic_polarisability_Å3_per_formula_unit": 23.7, "electronic_permittivity_tensor": [[7.46, 0, 0], [0, 7.34, 0], [0, 0, 7.48]], "born_charges_e": [{"site": "Cu", "mean": 0.73, "tensor": [[0.65, 0, 0], [0, 0.82, 0], [0, 0, 0.71]]}, {"site": "In", "mean": 3.42, "tensor": [[3.09, 0, 0], [0, 3.74, 0.88], [0, 1.02, 3.42]]}, {"site": "Sn", "mean": 4.1, "tensor": [[5.03, 0, 0.65], [0, 3.3, 0], [0.55, 0, 3.96]]}, {"site": "S1", "mean": -2.13, "tensor": [[-2.41, 0, 0], [0, -2.03, -0.13], [0, -0.03, -1.95]]}, {"site": "S2", "mean": -1.99, "tensor": [[-1.98, 0, -0.05], [0, -1.9, 0], [-0.17, 0, -2.09]]}]}, "structure": {"cell": {"a": 7.462, "b": 7.426, "c": 10.51}, "sites": [["Cu", "4e", 0, 0.25, 0.6164], ["In", "4a", 0, 0, 0], ["Sn", "4c", 0.25, 0.25, 0.25], ["S", "8h", 0, 0.0054, 0.2512], ["S", "8i", 0.2446, 0.25, 0.0065]], "relaxed_in": "r²SCAN", "starting_structure": "a calculated one from the Materials Project"}, "ground_state": {"method": "r²SCAN", "program": "dft", "energy_above_hull_meV_per_atom": 0, "magnetic_order": "none"}, "notes_on_the_results": {"notes": ["The DFT code puts the error of ε∞ from its k-points at 0.15, or 2.0% of its mean, which is within the 5% that we allow.", "Where the gap without exact exchange is narrow or closed, as it is here, HSE06's electronic permittivity can be far off."]}, "run_times": {"this_property": ["HSE06 single point (14 atoms, 3×3×3 k-mesh): 20 s on 16 vCPUs (Intel Xeon).", "HSE06 DFPT permittivity and Born charges with their ground state (14 atoms, 3×3×3 k-mesh, 6×6×6 k-mesh for the field's response in a reduced basis, 2×2×2 k-mesh for the exact exchange in that response): 37 min on 32 vCPUs (Intel Xeon).", "Together these used 20 vCPU-hours."]}}